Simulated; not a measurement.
{"material": "amorphous Si₅₃B₃₀Al₁₇ oxide", "family": "silicate glasses and oxynitrides", "design": {"base": "Si", "second": "B", "second_percent": 30, "third": "Al", "third_percent": 17, "fourth": null, "fourth_percent": 0, "nitrogen": 0}, "nominal_atomic_percent": {"Al": 6.15, "B": 10.85, "O": 63.83, "Si": 19.17}, "method": "The learned potential PET-MAD-S 1.6 cooled 6 melts of about 100 atoms (starting temperature 4300 to 4500 K) at 120 K/ps, with its pressure corrected to DFT's, to 45% of their starting temperature, and then to 300 K in a few ps. r²SCAN+rVV10 then relaxed each glass's atoms and volume at 0 K. Springs kept the hot anions from pairing. So fast a quench leaves more disorder than a real glass has, and the composition may really crystallise or unmix. VASP then calculated the cells in r²SCAN+rVV10 at one k-point, without spin. A cell counts as relaxed if no force is over 0.15 eV/Å. A learned potential proposes how the ions follow a strain or a field, and directions in which it slides are pinned. That can leave one cell's modulus a fifth too high. The moduli are Voigt's averages, an upper bound. Neighbours are counted within 1.32 times the cation's usual distance to its three nearest anions, and their means are over the cations. The mean bond length averages each kind of bond's median. The formation energy is from the elements' crystals and molecules, whose runs had their own cutoff and k-meshes, with no correction. The electrons' responses are plain r²SCAN's. The spectrum is of independent electrons on a finer mesh, with the empty bands raised by HSE06's shift. Tauc's line is fitted where α is 30,000 to 200,000 per cm, and no gap is given where it ends well below the cells' lowest transitions. The index is at 633 nm, from ε∞ in a finite field, with that spectrum's dispersion.", "check_against_measurements": {"summary": "Against measurements on dense films and bulk glasses of oxides and oxynitrides, this method's mean error, and its root-mean-square error in a change, were: density 1% low and 5% (45 cases); Young's modulus 18% low and 21% (29 cases); index 1% high and 3% (34 cases); dielectric constant κ 3% low and 37% (76 cases); Tauc gap 13% low and 23% (31 cases, and 1 with no value). Over amorphous materials of all sorts, they were 1% high and 2% for 50 bond lengths, and 1% high and 13% for 53 coordination numbers. No formation energy or thermal conductivity was compared.", "properties": {"density": {"bar": "met", "least_change_taken_as_resolved": "12%"}, "Young's modulus": {"bar": "missed, with an error in a change of 21% (23% among films), against a bar of 11% and 64% for predicting no change", "least_change_taken_as_resolved": "26%"}, "refractive index": {"bar": "missed, with an error in a change of 4.1% among films, against a bar of 3.5% and 19% for predicting no change", "least_change_taken_as_resolved": "7%"}, "dielectric constant κ": {"bar": "missed, with an error in a change of 37% (45% among films), against a bar of 15% and 90% for predicting no change", "least_change_taken_as_resolved": "57%"}, "Tauc gap": {"bar": "missed, with an error in a change of 23%, against a bar of 9% and 39% for predicting no change", "least_change_taken_as_resolved": "26%"}, "mean bond length": {"bar": "missed, with an error in a change of 2.7% among films, against a bar of 2% and 22% for predicting no change", "least_change_taken_as_resolved": "4%"}, "mean coordination number": {"bar": "missed, with an error in a change of 13% (15% among films), against a bar of 10% and 69% for predicting no change", "least_change_taken_as_resolved": "17%"}}}, "density_g_per_cm3": {"mean": 2.196, "standard_error": 0.053, "cells": 6}, "youngs_modulus_gpa": {"mean": 59.919, "standard_error": 3.839, "cells": 6}, "refractive_index": {"mean": 1.477, "standard_error": 0.007, "cells": 4}, "static_dielectric_constant": {"mean": 4.003, "standard_error": 0.033, "cells": 4}, "tauc_gap_ev": {"mean": 7.323, "standard_error": 0.058, "cells": 4}, "mean_coordination": {"mean": 3.727, "standard_error": 0.02, "cells": 6}, "mean_bond_length_angstrom": {"mean": 1.58, "standard_error": 0.002, "cells": 6}, "formation_energy_ev_per_atom": {"mean": -2.855, "standard_error": 0.003, "cells": 6}, "reuss_lower_bound_on_youngs_modulus_gpa": 49.624, "neighbours": {"Al": {"O": {"number": 4.108, "median_distance_angstrom": 1.744}}, "B": {"O": {"number": 3.031, "median_distance_angstrom": 1.366}}, "O": {"Al": {"number": 0.399, "median_distance_angstrom": 1.744}, "B": {"number": 0.517, "median_distance_angstrom": 1.366}, "Si": {"number": 1.197, "median_distance_angstrom": 1.618}}, "Si": {"O": {"number": 4.0, "median_distance_angstrom": 1.618}}}, "spectrum": {"note": "Near and below the gap it includes the defect states that so fast a quench leaves.", "photon_energy_ev": [6.3, 6.8, 7.3, 7.8, 8.3, 8.8, 9.3, 9.8, 10.3], "epsilon_2": [0.002, 0.007, 0.026, 0.085, 0.189, 0.366, 0.686, 1.012, 1.406]}, "notes_on_the_results": {"remarks": ["HSE06's highest filled and lowest empty levels at Γ, which may be a defect's, lie 5.93, 6.66, 6.57, 6.48 eV apart in the cells. It puts the six levels on each side of the gap 1.14 eV further apart, on average, than r²SCAN does.", "Tauc's line is fitted to the cells' mean r²SCAN spectrum of independent electrons, raised by that much, where α is 30,000 to 200,000 cm⁻¹. α first reaches 10,000 cm⁻¹ at 7.55 eV and 100,000 cm⁻¹ at 8.90 eV.", "The cells' own indices are 1.474, 1.497, 1.469, 1.468, and those cells' mean density is 2.165 g/cm³."]}, "run_times": ["melt and quench on the learned potential PET-MAD-S 1.6 (with VASP's single points, to correct its pressure), 5 runs (97 to 102 atoms): 5,154 to 6,403 s each on 4 vCPUs (AMD EPYC).", "r²SCAN+rVV10 relaxation in VASP, 6 runs (97 to 102 atoms): 203 to 426 s each on 16 vCPUs (AMD EPYC, Intel Xeon).", "r²SCAN response to a field in VASP, 4 runs (97 to 102 atoms): 611 to 1,611 s each on 16 vCPUs (AMD EPYC, Intel Xeon).", "r²SCAN response to a field in VASP (again, by damped steps, as the Born charges had missed their sum rule), 4 runs (97 to 102 atoms): 1,085 to 2,347 s each on 16 vCPUs (AMD EPYC, Intel Xeon).", "r²SCAN+rVV10 force constants in VASP, 4 runs (97 to 102 atoms): 500 to 812 s each on 16 vCPUs (AMD EPYC).", "r²SCAN+rVV10 elastic constants in VASP, 6 runs (97 to 102 atoms): 584 to 1,267 s each on 16 vCPUs (AMD EPYC, Intel Xeon).", "HSE06 levels in VASP, 4 runs (97 to 102 atoms): 117 to 167 s each on 16 vCPUs (AMD EPYC, Intel Xeon).", "r²SCAN optical spectrum in VASP, 4 runs (97 to 102 atoms): 427 to 579 s each on 16 vCPUs (AMD EPYC, Intel Xeon).", "melt and quench on the learned potential PET-MAD-S 1.6 (102 atoms): 4,492 s on 4 vCPUs (AMD EPYC)."]}